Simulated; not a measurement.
{"formula": "HgZr4S8", "space_group": "R-3m", "property": "Bader charges", "method": {"name": "r²SCAN+rVV10, with Bader's analysis of the density", "program": "our DFT code", "known_error": "In our tests on over 100 crystals, our DFT code's and VASP's mean charges of an element differed by 0.01 e in the median, and by about 0.3 e at most, in perchlorates, where our DFT code's match a calculation with all the electrons."}, "notes": ["A Bader charge is not an oxidation state: in a salt it's usually smaller, and in an alloy it also counts how the atoms share the space.", "Our own script averages the atoms' charges, and gives any maximum of the density on a bond between two like atoms of a non-metal or metalloid to those atoms.", "The values leave out spin–orbit coupling."], "caution": "The crystal's structure or ground state is in some doubt; see the notes after the results.", "values": {"mean_charges_e": {"Hg": 0.11, "Zr": 2.18, "S": -1.1}, "mean_basin_volumes_Å3": {"Hg": 38.5, "Zr": 12.3, "S": 29.6}}, "structure": {"cell": {"a": 7.339, "c": 23.946}, "sites": [["Hg", "3a", 0, 0, 0], ["Zr", "3b", 0, 0, 0.5], ["Zr", "9d", 0.5, 0, 0.5], ["S", "6c", 0, 0, 0.2272], ["S", "18h", 0.1664, 0.8336, 0.1061]], "relaxed_in": "r²SCAN+rVV10", "starting_structure": "a calculated one from the Alexandria database"}, "ground_state": {"method": "r²SCAN+rVV10", "program": "our DFT code", "energy_above_hull_meV_per_atom": 71, "magnetic_order": "none"}, "notes_on_the_results": {"notes": ["The basins leave out 13% of the cell, where the density is under 0.001 electrons per bohr³.", "The remaining notes are on the crystal's structure and ground state.", "The crystal's strongest bonds, judged by their lengths, formed layers before its relaxation, and now form a three-dimensional network.", "In r²SCAN+rVV10, a gap as narrow as this crystal's is often half the real one, or less."]}, "run_times": {"this_property": ["Our DFT code, r²SCAN+rVV10 single point with Bader charges (13 atoms, 100 k-points): 34 s on 4 vCPUs (Intel Xeon)."]}}